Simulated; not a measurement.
{"formula": "ThAg5", "space_group": "F-43m", "property": "optical response and colour of a metal", "method": {"name": "r²SCAN", "program": "dft", "known_error": "In our tests on 21 metals, its reflectance near 633 nm missed the measured one by 4 percentage points in the median, but by 19 to 28 in copper, TiN and AuAl₂, and in an earlier test by 38 in VN."}, "notes": ["The spectrum is that of independent particles, without local fields or spin–orbit coupling. The free electrons' damping isn't calculated, but taken as 0.1 eV. The transitions between bands are smeared by 0.1 eV, and their lifetimes, which would smooth peaks and dips, are left out.", "A reflectance is a flat surface's at normal incidence, and the colour is that of its mirror reflection in daylight. They and ε are means over polarisations. The film is free-standing and has that mean ε, and the sunlight is AM1.5G. The sphere is far smaller than the wavelength, and a value for a range is a mean over photon energy. The dip is the lowest clear local minimum from 390 to 750 nm, and its place is only rough.", "r²SCAN puts the filled d bands of Ag too high, so any transitions from them begin too low, in a true metal by some tenths of an eV.", "The lowest plasmon is taken as the first energy at which ε₁ rises through zero with an ε₂ under 2, or under 5 if that zero is sharp. The strongest peak of energy loss can lie far higher. Over 8 eV ε₁ often grazes zero, so the plasmon can be many eV wide, and another zero could have counted. Its energy hasn't been tested against measurement."], "structure": {"cell": {"a": 7.831}, "sites": [["Th", "4a", 0, 0, 0], ["Ag", "4c", 0.25, 0.25, 0.25], ["Ag", "16e", 0.624, 0.624, 0.624]], "relaxed_in": "r²SCAN", "starting_structure": "a calculated one from the Alexandria database"}, "values": {"unscreened_plasma_energy_of_free_electrons_eV": 3.84, "lowest_plasmon_eV": 9.97, "interband_onset_eV": null, "reflectance_percent": {"450 nm": 54, "550 nm": 56, "633 nm": 62, "650 nm": 63}, "permittivity_at_633_nm": {"ε1": -7.9, "ε2": 17}, "dip_in_reflectance": {"wavelength_nm": 550, "reflectance_percent": 56}, "interband_ε2": {"0.5 eV": 29, "0.75 eV": 50, "1 eV": 39, "1.25 eV": 36, "1.5 eV": 35, "2 eV": 16, "3 eV": 7.9, "5 eV": 6.1}, "plasmonic_quality_−ε1/ε2_at_633_nm": 0.46, "colour_CIELAB": {"L*": 81, "a*": -1, "b*": 3, "C*": 3}, "sunlight_absorbed_by_an_opaque_piece_percent": 39, "daylight_through_a_10_nm_film_percent": 27, "absorption_of_a_small_sphere_in_water_um2_per_um3": {"400 to 700 nm": 22, "700 to 1350 nm": 4.2}, "mean_interband_ε2_from_800_to_2500_nm": 39}, "ground_state": {"method": "r²SCAN", "program": "dft", "energy_above_hull_meV_per_atom": 20, "magnetic_order": "none"}, "notes_on_the_results": {"notes": ["The mean ε₁ first rises through zero at 0.52 eV, but with an ε₂ of 41 that is too damped to count as a plasmon. The lowest zero that is sharp, or has little loss, is the plasmon at 9.97 eV.", "Up to 8 eV, the mean ε₂ of the transitions between bands has local peaks of 50 at 0.8 eV and 9.4 at 3.5 eV. It is already over 1 at 0.3 eV, the lowest energy that is looked at, so no onset is given. A clear window, in which it stays under 1 just above the plasmon, is looked for only where the plasmon lies under 5 eV.", "Between 0.5 and 5 eV, a small sphere of it in water absorbs with its most prominent peak at 3.16 eV, where its cross-section for each volume is 45 μm² per μm³ and ε is −1.3 + 6.8i. By 5 eV that cross-section has risen further, to 65. The sphere's plasmon needs ε₁ near −3.5 and a small ε₂."]}, "run_times": {"this_property": ["r²SCAN single point with independent-particle optics (6 atoms, 8×8×8 k-mesh, 101 bands, k·p interpolation between the k-points): 70 s on 4 vCPUs (Intel Xeon)."]}}